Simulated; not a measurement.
{"formula": "AgAu3ZnGa", "space_group": "P2_1/m", "property": "Bader charges", "method": {"name": "r²SCAN, with Bader's analysis of the density", "program": "our DFT code", "known_error": "In our tests on over 100 crystals, our DFT code's and VASP's mean charges of an element differed by 0.01 e in the median, and by about 0.3 e at most, in perchlorates, where our DFT code's match a calculation with all the electrons."}, "notes": ["Sites are numbered by element in the order of the structure's list, and are given only where an element's atoms differ by 0.05 e or more.", "A Bader charge is not an oxidation state: in a salt it's usually smaller, and in an alloy it also counts how the atoms share the space.", "Our own script averages the atoms' charges, and gives any maximum of the density on a bond between two like atoms of a non-metal or metalloid to those atoms.", "Electrons between the atoms, as in an electride, count as an atom's unless the density has a maximum there.", "The values leave out spin–orbit coupling."], "structure": {"cell": {"a": 6.692, "b": 3.829, "c": 8.545, "beta": 112.91}, "sites": [["Ag", "2e", -0.0015, 0.25, 0.1182], ["Au", "2e", 0.3326, 0.25, 0.4406], ["Au", "2e", 0.3396, 0.25, 0.9832], ["Au", "2e", 0.7171, 0.25, 0.3153], ["Zn", "2e", 0.6317, 0.25, 0.7879], ["Ga", "2e", 0.9832, 0.25, 0.6464]], "relaxed_in": "r²SCAN", "starting_structure": "a calculated one from the Alexandria database"}, "values": {"mean_charges_e": {"Ag": 0.02, "Au": -0.41, "Zn": 0.61, "Ga": 0.61}, "charges_of_unlike_sites_e": {"Au1": -0.43, "Au2": -0.37, "Au3": -0.44}, "mean_basin_volumes_Å3": {"Ag": 16.3, "Au": 19.7, "Zn": 12.1, "Ga": 13.3}}, "ground_state": {"method": "r²SCAN", "program": "our DFT code", "energy_above_hull_meV_per_atom": 78, "magnetic_order": "none"}, "run_times": {"this_property": ["Our DFT code, r²SCAN single point with Bader charges (12 atoms, 420 k-points): 13 s on 16 vCPUs (AMD EPYC)."]}}